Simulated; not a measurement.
{"formula": "TaNbAuZn", "space_group": "Cmm2", "property": "electric field gradients and quadrupole couplings", "method": {"name": "r²SCAN", "program": "dft", "known_error": "These runs use's own PAW data, which differ from the ground state's."}, "notes": ["The gradients are for atoms at rest. Vzz is the tensor's principal value of largest size. A coupling is the size of eQVzz/h, for the isotope's tabulated quadrupole moment Q (Stone, IAEA, INDC(NDS)-0833, 2021).", "Spin–orbit coupling is left out, which can move the gradients at and beside Ta and Au. In our tests it moved some heavy elements' by next to nothing, and Bi's in Bi₂Se₃ by over half."], "caution": "Some of these results are doubtful; see the notes after them.", "structure": {"cell": {"a": 3.637, "b": 4.283, "c": 8.622}, "sites": [["Ta", "2a", 0, 0, 0], ["Nb", "2b", 0, 0.5, 0.2658], ["Au", "2a", 0, 0, 0.5244], ["Zn", "2b", 0, 0.5, 0.7584]], "relaxed_in": "r²SCAN", "starting_structure": "a calculated one from the Alexandria database"}, "values": {"sites": {"Ta": {"Vzz_1e21_V_per_m2": 11.2, "asymmetry": 0.1, "isotope": "181Ta", "quadrupole_coupling_size_MHz": 855, "highest_NQR_line_MHz": 183}, "Nb": {"Vzz_1e21_V_per_m2": 4.05, "asymmetry": 0.46, "isotope": "93Nb", "quadrupole_coupling_size_MHz": 31.3, "highest_NQR_line_MHz": 5.13}, "Au": {"Vzz_1e21_V_per_m2": 5.95, "asymmetry": 0.72, "Vzz_axis": "along a", "isotope": "197Au", "quadrupole_coupling_size_MHz": 78.7, "highest_NQR_line_MHz": 42.6}, "Zn": {"Vzz_1e21_V_per_m2": -3.15, "asymmetry": 0.48, "isotope": "67Zn", "quadrupole_coupling_size_MHz": 9.28, "highest_NQR_line_MHz": 2.67}}}, "ground_state": {"method": "r²SCAN", "program": "dft", "energy_above_hull_meV_per_atom": 85, "magnetic_order": "none"}, "notes_on_the_results": {"notes": ["By Löwdin's projections in the DFT code, Au's d orbitals hold 9.66 electrons, and dxy + dx²−y² − (dxz + dyz)/2 − dz² is −0.01, with z along the axis of Vzz. These counts move charge from anions to cations, so they compare only between sites with like neighbours, and to about 0.03 electron. A positive imbalance makes Vzz more positive, but uneven p orbitals, which aren't counted, often outweigh it.", "The gradient at Au is less sure than the known error says. Those of linear gold(I) were 11 to 38% too small, and those of square-planar gold(III) up to 1.9 mm/s off, most of all where the measured one is near zero.", "At Ta, Nb and Zn, a coarser mesh of k-points may change the gradient by up to a quarter, or by 0.04 × 10²¹ V/m² where it is small."]}, "run_times": {"this_property": ["r²SCAN single point with electric field gradients (4 atoms, 15,376 k-points): 99 s on 16 vCPUs (Intel Xeon).", "r²SCAN single point with electric field gradients on a coarser k-mesh as a check (4 atoms, 5,808 k-points): 71 s on 4 vCPUs (Intel Xeon).", "r²SCAN single point (4 atoms, 3,240 k-points): 70 s on 4 vCPUs (Intel Xeon).", "Together these used 36 vCPU-minutes."]}}